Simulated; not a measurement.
{"formula": "Hf4C2BiSb", "space_group": "P-6m2", "property": "orbital make-up of the electronic states", "method": {"name": "r²SCAN, with Löwdin's projections of the states", "program": "our DFT code", "known_error": "In our tests on 61 crystals, our DFT code and VASP agreed within 0.05 eV on a centre and 1 point on a share nine times in ten, but another choice of orbitals often changes a share by 10 to 60% of itself, and typically moves a centre by 0.1 eV, or by 0.3 for an early metal's d and 0.7 for a metal's p."}, "notes": ["Our DFT code projects the states on free atoms' orbitals, made orthogonal by Löwdin's method, and our own script averages over energy, so counts and shares are approximate.", "A shell's centre is the mean energy of the middle 80% of its filled states, over all its element's atoms, and its marks are the means around their 10% and 90% points. Its count includes its share of the bonds, so a formally empty shell has one too.", "Energies are from the Fermi level, and states are counted down to −17 eV. A shell may have gaps between its marks, so its centre is a mean and needn't be a level. Weight in a distant band can pull a mark far out, and the centre too.", "Densities of states are of both spins, and are converged to about 5%, except beside narrow peaks and in dips. Those at the Fermi level are averaged over about 0.1 eV, so beside a steep edge they take in its tail.", "The rest of the states lies in shells that aren't named, such as most elements' outer s, or in no orbital, as between the atoms. Most metals' empty p shells aren't projected on, so their neighbours' counts and shares take in part of that weight.", "These states are calculated without spin–orbit coupling, which would split Bi 6p, Hf 5d and Sb 5p."], "values": {"filled_shells": {"Hf 5d": {"electrons_per_atom": 3.0, "centre_eV": null, "lower_mark_eV": null, "upper_mark_eV": -0.5}, "C 2p": {"electrons_per_atom": 3.3, "centre_eV": -3.85, "lower_mark_eV": -5.6, "upper_mark_eV": -2.9}, "Bi 6s": {"electrons_per_atom": 1.7, "centre_eV": -11.79, "lower_mark_eV": -13.5, "upper_mark_eV": -7.5}, "Bi 6p": {"electrons_per_atom": 3.4, "centre_eV": -3.69, "lower_mark_eV": -6.7, "upper_mark_eV": -1.0}, "Sb 5s": {"electrons_per_atom": 1.5, "centre_eV": -10.01, "lower_mark_eV": -11.8, "upper_mark_eV": -6.0}, "Sb 5p": {"electrons_per_atom": 3.5, "centre_eV": -3.49, "lower_mark_eV": -6.5, "upper_mark_eV": -0.7}}, "states_at_the_fermi_level_per_eV_per_atom": 0.39, "mean_states_per_eV_per_atom_in_ranges_from_the_fermi_level": {"−1.5 to 0 eV": 0.36, "−0.3 to 0 eV": 0.44, "0 to 0.3 eV": 0.38, "0 to 1.5 eV": 0.43}, "shares_at_the_fermi_level_percent": {"Hf 5d": 60, "Sb 5p": 17, "Bi 6p": 14, "C 2p": 4, "Bi 6s": 1, "the rest": 4}, "states_at_the_fermi_level_per_eV_per_atom_of_its_element": {"Hf 5d": 0.48, "C 2p": 0.069, "Bi 6s": 0.025, "Bi 6p": 0.43, "Sb 5s": 0.016, "Sb 5p": 0.52}}, "structure": {"cell": {"a": 3.434, "c": 13.897}, "sites": [["Hf", "2g", 0, 0, 0.3408], ["Hf", "2h", "1/3", "2/3", 0.1711], ["C", "2i", "2/3", "1/3", 0.2547], ["Bi", "1a", 0, 0, 0], ["Sb", "1d", "1/3", "2/3", 0.5]], "relaxed_in": "r²SCAN", "starting_structure": "a calculated one from the Open Quantum Materials Database"}, "ground_state": {"method": "r²SCAN", "program": "our DFT code", "energy_above_hull_meV_per_atom": 45, "magnetic_order": "none"}, "notes_on_the_results": {"notes": ["Part of Hf 5d lies far down, among the s bands, which pull its lower mark down to −9.1 eV, and can pull its centre too, which comes out at −3.32 eV, so neither is given as a value.", "Within 1.5 eV of the Fermi level the density of states, per eV and atom and averaged over about 0.1 eV, is highest (0.58) at +1.45 eV. Within 1.5 eV of the Fermi level it is lowest (0.21) at −1.30 eV."]}, "run_times": {"this_property": ["Our DFT code, r²SCAN single point with density of states (8 atoms, 432 k-points, 2,420-point k-mesh for the density of states): 86 s on 4 vCPUs (AMD EPYC)."]}}